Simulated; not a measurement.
{"formula": "MgPd3As2", "space_group": "C2/m", "property": "plasma frequency and Fermi velocity", "method": {"name": "r²SCAN", "program": "The DFT code and BoltzTraP2 26.3.1", "known_error": "In our tests on 28 metals, its plasma frequencies missed the measured ones by 13% in the median and were mostly too high, most of all in the magnets Fe and FeSn, at 1.7 and 2.6 times the measured."}, "notes": ["BoltzTraP2 interpolated the bands from 1527 irreducible k-points. The sums over the Fermi surface are at 300 K, without spin–orbit coupling. The plasma frequency is Drude's, unscreened. All electrons are taken to have one mean free path λ, which isn't calculated. Correlations that make electrons heavier are left out."], "structure": {"cell": {"a": 16.867, "b": 3.815, "c": 10.013, "beta": 106.88}, "sites": [["Mg", "2a", 0, 0, 0], ["Mg", "4i", 0.1644, 0, 0.7094], ["Pd", "2d", 0, 0.5, 0.5], ["Pd", "4i", 0.0467, 0, 0.3178], ["Pd", "4i", 0.2265, 0, 0.3812], ["Pd", "4i", 0.3172, 0, 0.0478], ["Pd", "4i", 0.3967, 0, 0.8326], ["As", "4i", 0.1912, 0, 0.1273], ["As", "4i", 0.3634, 0, 0.5424], ["As", "4i", 0.452, 0, 0.2277]], "relaxed_in": "r²SCAN", "starting_structure": "a calculated one from the Alexandria database"}, "values": {"plasma_frequency_eV": 2.62, "rms_fermi_velocity_1e5_m_per_s": 3.76, "resistivity_times_mean_free_path_1e-16_ohm_m2": 29.0, "lowest_plasma_frequency_eV": 2.06, "highest_plasma_frequency_eV": 3.24, "resistivity_times_mean_free_path_along_best_axis_1e-16_ohm_m2": 20.6, "resistivity_times_mean_free_path_along_worst_axis_1e-16_ohm_m2": 41.9}, "ground_state": {"method": "r²SCAN", "program": "dft", "energy_above_hull_meV_per_atom": 63, "magnetic_order": "none"}, "notes_on_the_results": {"notes": ["The plasma frequency is 3.24 eV along b, 2.41 at 20° from the normal to the ab plane and 2.06 at 20° from a, with a root mean square of 2.62. On their own k-mesh, these sums have 0.32 states per eV and atom at the Fermi level.", "The resistivity times λ is 20.6 × 10⁻¹⁶ Ω m² along b, 32.1 at 15° from the normal to the ab plane and 41.9 at 15° from a, with a harmonic mean of 29.0."]}, "run_times": {"this_property": ["r²SCAN single point with band energies, 8 runs (18 atoms, 160 k-points): from 22 s (bands at 82 k-points) to 3.0 min (bands at 764 k-points) on 16 vCPUs, summing to 9.4 min.", "BoltzTraP2, band interpolation and Boltzmann transport, 4 runs (18 atoms, 8 bands): from 3 s (82 irreducible k-points) to 14 s (1,527 irreducible k-points) on 4 vCPUs (Intel Xeon), summing to 26 s.", "Together these used 2.5 vCPU-hours."]}}